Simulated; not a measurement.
{"series": "Mo on Sn's site in different crystals", "what_changes": "the host, in order of its band gap", "about": "These values are gathered from the members' own records, and the series may have further members that aren't given here. A pair of members is compared in the methods that have both. The methods disagree on it if two put it in opposite orders, each by more than any stated margin, and it's otherwise too close to tell if one is within that margin. Signs are counted likewise. A percentage is null where the mean size is within the margin. Agreement between methods doesn't show that they're right.", "quantities": [{"quantity": "the donor level, at which it stops being positive, in eV below the conduction-band bottom", "methods_and_checks": ["Each member is one guest atom in a supercell at one k-point, corrected for the cell's size, and usually by a larger cell in r²SCAN, which in narrow gaps has four. With VASP its structures were searched for in PBEsol and relaxed in r²SCAN, with rVV10 where that is named. The hybrids HSE06 and DD-RSH-CAM, in our DFT code, start mainly from those and from each other's, and r²SCAN's levels are set against HSE06's band edges, so the three aren't independent. Spin–orbit coupling is left out. Where an element has several sites, members may be on different ones. A value that isn't settled is left out, and the members' own records have further doubts. On 104 measured levels r²SCAN was 14% of the gap off on average, which passed our mark. It missed on 3d metals on a site and in Ge. On 105 measured levels HSE06 was 13% of the gap off on average, which passed our mark. It missed on 3d metals on a site, on interstitials and in Ge. On 98 measured levels DD-RSH-CAM was 16% of the gap off on average, which passed our mark. It missed on 3d metals on a site, on interstitials, in Ge, on single acceptors, on interstitial hydrogen and on 3d metals. The tests of the method as it's run here weren't blind: the calculation, and our rules for which values count, were refined after results on those cases had been seen, though nothing was fitted to them. In earlier blind tests against measurement, all three passed our mark on hydrogen and missed it on single donors, and r²SCAN passed it on 3d metals and missed it on single acceptors. A level in the gap is never negative, so the tally of signs says nothing here."], "members": [{"member": "SnO (P4/nmm)", "r²SCAN+rVV10": 0.07, "HSE06": 0.21, "DD-RSH-CAM": 0.45}, {"member": "SnO2 (P4_2/mnm)", "note": "It isn't settled in r²SCAN.", "HSE06": 0.17, "DD-RSH-CAM": 0.83}], "agreement": {"margin": 0.05, "all methods": {"on_each_member's_sign": {"agree": 2, "disagree": 0}, "on_each_pair's_order": {"agree": 0, "disagree": 0, "too_close_to_tell": 1}}, "DD-RSH-CAM against HSE06": {"on_each_member's_sign": {"agree": 2, "disagree": 0}, "on_each_pair's_order": {"agree": 0, "disagree": 0, "too_close_to_tell": 1}, "mean_difference": 0.45, "mean_absolute_difference_as_percent_of_the_mean_size": 236.8, "mean_absolute_difference_in_changes_between_members_as_percent_of_their_mean_size": null}}}, {"quantity": "formation energy from the elements at 0 K, with the Fermi level in mid-gap, in eV", "methods_and_checks": ["The guest comes from its element at 0 K, and any atom that it replaces returns to its own, so no compound limits their chemical potentials. The Fermi level is in the middle of HSE06's gap, and each method has its own lowest charge there. The elements have r²SCAN's structures and magnetic orders in each method, but for weak moments and moves worth under 0.05 eV, and any change that r²SCAN found in a larger supercell is added in each. Unless it's noted otherwise, the r²SCAN and rev-vdW-DF2 values are VASP's, shifted by our DFT code's difference from it on single points in r²SCAN. The HSE06 value comes from the same code and supercells as its levels, with no dispersion forces. The rev-vdW-DF2 value comes from single points in VASP on r²SCAN's structures and spins, at each charge within 0.5 eV of the lowest in r²SCAN. HSE06's and rev-vdW-DF2's formation energies haven't been checked against measurements."], "members": [{"member": "SnO (P4/nmm)", "note": "The charge in mid-gap is +1 in r²SCAN+rVV10, 0 in HSE06, +1 in rev-vdW-DF2. HSE06's value rests on elemental Mo, and a hybrid is poorly suited to a metal with partly filled d bands.", "r²SCAN+rVV10": 1.97, "HSE06": 1.61, "rev-vdW-DF2": 2.45}, {"member": "SnO2 (P4_2/mnm)", "note": "The charge in mid-gap is +2 in r²SCAN, +1 in HSE06, +2 in rev-vdW-DF2. HSE06's value rests on elemental Mo, and a hybrid is poorly suited to a metal with partly filled d bands.", "r²SCAN": -1.66, "HSE06": -1.54, "rev-vdW-DF2": -2.01}], "agreement": {"margin": 0.1, "all methods": {"on_each_member's_sign": {"agree": 2, "disagree": 0}, "on_each_pair's_order": {"agree": 1, "disagree": 0}}, "rev-vdW-DF2 against HSE06": {"on_each_member's_sign": {"agree": 2, "disagree": 0}, "on_each_pair's_order": {"agree": 1, "disagree": 0}, "mean_difference": 0.185, "mean_absolute_difference_as_percent_of_the_mean_size": 41.6, "mean_absolute_difference_in_changes_between_members_as_percent_of_their_mean_size": 41.6}}}]}